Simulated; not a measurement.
{"formula": "Zn2SnSiN4", "space_group": "Pmn2_1", "property": "point defect", "of": {"defect": "Zn vacancy"}, "method": {"name": "HSE06 supercell at one k-point, with the atoms held where r²SCAN left them after a search in PBEsol, and corrected for its size", "program": "VASP 6.6.1, with our DFT code for the band gap and the permittivities, and pydefect 0.10.1 for the correction", "known_error": "This sort of defect wasn't checked systematically, but donors' levels deeper than 0.1 eV were 0.3 eV from measured ones on average, and anion vacancies' 0.5 eV; it binds localised holes less deeply than our study in r²SCAN, by up to 2 eV in the widest gaps."}, "notes": ["Charges from +4 to −2 were calculated, in a supercell of 64 atoms whose images lie 10.0 Å apart. There, at one mean-value k-point, away from Γ, VASP relaxed 38 defect structures with PBEsol, and then, with r²SCAN, the best at each charge that the defect held. A relaxation stops, often at its first step in the second functional, once it is predicted to gain under 4 meV more in the first or 8 meV in the second, and that gain is counted. One that runs out of steps may have up to 50 meV left. The size correction (after Kumagai and Oba) uses a static permittivity of 9.6 to 11.1 by axis.", "VASP then ran HSE06 on four of the defect's structures and on the perfect cell, with the atoms held. Those are the states that were stable in r²SCAN or might become so, and the hybrid hasn't tested any other charge. The valence-band top is the perfect cell's highest level, moved by r²SCAN's step from its k-point to the true top, and the gap of 2.6 eV is HSE06's by our DFT code. These values leave out spin–orbit coupling, which hardly changes the ground state's gap.", "At a charge of 0 or above, the vacancy's holes can bond the anions around it in many ways. So further starting structures brought those anions together, or moved one towards the empty site. The most promising new structures, if any, were also relaxed in r²SCAN, and count where it finds them clearly lower. A still lower one isn't ruled out.", "Only the nearest neighbours are listed, so longer bonds may be left out.", "The remaining notes are on the crystal's structure and ground state.", "The gap in r²SCAN is typically 20 to 30% too narrow, by our tests."], "caution": "Some of these results are doubtful; see the notes after them.", "structure": {"cell": {"a": 6.348, "b": 5.623, "c": 5.256}, "sites": [["Zn", "4b", 0.2486, 0.1654, 0], ["Sn", "2a", 0, 0.347, 0.5001], ["Si", "2a", 0, 0.6733, 0.0013], ["N", "2a", 0, 0.3771, 0.8934], ["N", "2a", 0, 0.6765, 0.3331], ["N", "4b", 0.2246, 0.8224, 0.8881]], "relaxed_in": "r²SCAN", "starting_structure": "a calculated one from the Alexandria database"}, "values": {"host_band_gap_eV": 2.55, "stable_charges": null, "transition_levels": [{"charges": "+1/-1", "above_valence_band_eV": null, "below_conduction_band_eV": null}, {"charges": "-1/-2", "above_valence_band_eV": 1.24, "below_conduction_band_eV": 1.31}]}, "ground_state": {"method": "r²SCAN", "program": "our DFT code", "energy_above_hull_meV_per_atom": 21, "magnetic_order": "none"}, "notes_on_the_results": {"notes": ["As the Fermi level rises through the gap, the defect's charge seems to go from +1 to −1, then −2. (+1/−1) isn't settled: at a charge of 0, a further hole may well be held like the one before it, but this method can't show by how much. Whatever that state's energy, the charges +1 and −1 cross 0.53 eV above the valence-band top and 2.02 eV below the conduction-band bottom, so the acceptor level is at least that deep. The charge of +1 may not be stable at all, since the state at a charge of 0 may lie lower. (−1/−2) lies 1.24 eV above the valence-band top and 1.31 eV below the conduction-band bottom.", "Counting from the valence-band top, the study from r²SCAN's energies, in the same gap, has (+1/−1) unsettled at 0.49 eV; (−1/−2) at 1.28 eV. That study's energy at a charge of −1 isn't plain r²SCAN's, whose self-interaction tends to spread a carrier. The trapped hole's energy is taken from its orbital, as calculated in the same structure without that carrier. Not all of that study's levels are settled.", "At a charge of −2, its 4 nearest N (at first 2.02 to 2.05 Å away) move about 0.1 Å outwards. At a charge of −1, with one unpaired electron and 59% of the atoms' spin on one N, its 4 nearest N (at first 2.02 to 2.05 Å away) move about 0.1 Å outwards. At a charge of +1, with one unpaired electron and 87% of the atoms' spin on two N, one N atom nearby moves 1.0 Å, and then has 1 N at 1.39 Å, while one other N atom moves 0.9 Å.", "At a charge of +1, HSE06 leaves a force of 0.8 eV/Å, net of any in the perfect cell, on an atom, so that state might gain up to some tenths of an eV by relaxing. With self-interaction taken out, the study in r²SCAN traps a hole 1.28 eV from the valence-band top, at a charge of −1. Methods can differ by half an eV or more on such a carrier, even on one structure.", "These further numbers aren't settled. By HSE06's own states, at +1, 0, −1 and −2, (0/−1) lies 0.18 eV inside the valence band.", "The study in r²SCAN has these doubts, which the hybrid hasn't tested. With the Fermi level at the valence-band top, Sn on Zn's site and a distant vacancy of Sn together cost 3.1 eV less, so there this vacancy may turn into such a pair.", "HSE06 often makes so wide a gap too narrow, by a few tenths of an eV or, in the widest, by over 2 eV, so levels may lie further from one edge or both than is given, and one just inside the true gap may be missed."]}, "run_times": {"this_property": ["Our DFT code, r²SCAN single point (16 atoms, 48 k-points): 18 s on 4 vCPUs (Intel Xeon Platinum 8124M).", "Our DFT code, HSE06 single point (16 atoms, 54 k-points): 41 s on 16 vCPUs (AMD EPYC).", "Our DFT code, r²SCAN single point with band energies (16 atoms, 108 k-points, bands at 4 k-points): 18 s on 4 vCPUs (AMD EPYC).", "Our DFT code, r²SCAN DFPT Γ-point phonons, permittivity and Born charges with their ground state (16 atoms, 96 k-points, further k-points of its own for the field's response): 69 s on 16 vCPUs (AMD EPYC).", "pydefect, finite-size charge corrections, 42 runs: 2 to 3 s each on 4 vCPUs, summing to 92 s.", "Its runs, timed or not, include those on the perfect crystal, and the semilocal search for the defect's structures."]}}